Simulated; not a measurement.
{"formula": "MoSe2", "space_group": "P6_3/mmc", "property": "Seebeck coefficient against doping and temperature", "of": {"carriers": "electrons"}, "method": {"name": "Boltzmann equation at a constant relaxation time, on HSE06's bands with spin–orbit coupling, as our own script fitted them to its levels and r²SCAN's", "program": "The DFT code and BoltzTraP2 26.3.1", "known_error": "In our tests on 16 doped crystals with gaps under 1 eV in r²SCAN, it missed 66 measured coefficients by 20 μV/K in the median, and nine in ten by under 70. Our checks add no k-points between the lines that a note describes, so a value can occasionally be off by several times what they show, above all where many bands cross near an edge, as in a supercell."}, "notes": ["Each mass is that of one parabolic band with as many electrons and the same conductivity or Seebeck coefficient.", "The values without an axis are for grains of all orientations side by side.", "While one sign of carrier conducts, the coefficient depends on how the relaxation time changes with energy, and not on its length. The second set of values has scattering in proportion to the density of states, which in doped crystals missed measurements by more, nearly always falling short, and sometimes had the wrong sign.", "Doping only moves the Fermi level in the static crystal's bands, which is crude at 10²¹ per cm³. Phonon drag and polarons are left out, and whether the crystal can be so doped or so heated isn't calculated."], "caution": "The crystal's structure or ground state is in some doubt; see the notes after the results.", "values": {"net_doping_per_cm3": [1e+18, 1e+19, 1e+20, 1e+21], "seebeck_coefficient_microvolt_per_K": {"300 K": [-576, -379, -193, -76], "600 K": [-685, -488, -294, -132], "900 K": [-746, -549, -353, -172]}, "seebeck_coefficient_with_scattering_by_density_of_states_microvolt_per_K": {"300 K": [-523, -326, -141, null], "600 K": [-610, -412, -219, null], "900 K": [-662, -471, -275, -103]}, "seebeck_coefficient_by_axis_microvolt_per_K": {"a": {"300 K": [-578, -380, -194, -81], "600 K": [-690, -492, -299, -136], "900 K": [-748, -552, -356, -173]}, "c": {"300 K": [-575, -377, null, null], "600 K": [-676, -479, -285, null], "900 K": [-740, -543, -348, null]}}, "conductivity_over_relaxation_time_1e18_per_ohm_m_s": {"300 K": [0.049, 0.49, 4.8, 42], "600 K": [0.044, 0.44, 4.3, 39], "900 K": [0.039, 0.39, 3.8, 35]}, "conductivity_over_relaxation_time_by_axis_1e18_per_ohm_m_s": {"a": {"300 K": [0.047, 0.47, 4.6, 43], "600 K": [0.043, 0.43, 4.3, 40], "900 K": [0.039, 0.39, 3.9, 36]}, "c": {"300 K": [0.053, 0.53, null, 41], "600 K": [0.045, 0.45, 4.4, 37], "900 K": [0.038, 0.38, 3.8, null]}}, "undoped_seebeck_coefficient_microvolt_per_K": {"600 K": -254, "900 K": -144}, "undoped_seebeck_coefficient_with_scattering_by_density_of_states_microvolt_per_K": {"600 K": 556, "900 K": 415}, "undoped_seebeck_coefficient_by_axis_microvolt_per_K": {"a": {"600 K": -177, "900 K": -85}, "c": {"600 K": -426, "900 K": -286}}, "undoped_conductivity_over_relaxation_time_1e18_per_ohm_m_s": {"600 K": 1.5e-05, "900 K": 0.0024}, "undoped_conductivity_over_relaxation_time_by_axis_1e18_per_ohm_m_s": {"a": {"600 K": 1.5e-05, "900 K": 0.0025}, "c": {"600 K": 1.4e-05, "900 K": 0.0021}}, "undoped_carriers_of_each_sign_per_cm3": {"600 K": 190000000000000.0, "900 K": 3.4e+16}, "fermi_level_above_the_conduction_band_bottom_eV": {"300 K": [-0.11, -0.05, 0.02, 0.16], "600 K": [-0.28, -0.16, -0.03, 0.14], "900 K": [-0.48, -0.3, -0.11, 0.1]}, "conductivity_mass_in_electron_masses": {"300 K": [0.58, 0.58, 0.59, 0.67], "600 K": [0.64, 0.64, 0.65, 0.73], "900 K": [0.73, 0.73, 0.74, 0.81]}, "seebeck_mass_in_electron_masses": {"300 K": [1.9, 1.9, 1.9, 2.6], "600 K": [2.2, 2.2, 2.3, 2.6], "900 K": [2.4, 2.4, 2.4, 2.5]}, "highest_power_factor_over_relaxation_time_1e10_W_per_m_K2_s": {"300 K": 24, "600 K": 68, "900 K": 100}, "doping_at_that_power_factor_per_cm3": {"300 K": 1e+21, "600 K": 1e+21, "900 K": 1e+21}, "seebeck_coefficient_at_that_power_factor_microvolt_per_K": {"300 K": -76, "600 K": -132, "900 K": -172}, "with_a_coefficient_of_at_least_100_microvolt_per_K": {"highest_power_factor_over_relaxation_time_1e10_W_per_m_K2_s": {"300 K": 22}, "doping_at_that_power_factor_per_cm3": {"300 K": 5e+20}, "seebeck_coefficient_at_that_power_factor_microvolt_per_K": {"300 K": -101}}, "gap_of_these_bands_eV": 1.37}, "structure": {"cell": {"a": 3.305, "c": 13.092}, "sites": [["Mo", "2c", "1/3", "2/3", 0.25], ["Se", "4f", "1/3", "2/3", 0.6234]], "relaxed_in": "r²SCAN+rVV10", "starting_structure": "a calculated one from the Materials Project"}, "ground_state": {"method": "r²SCAN+rVV10", "program": "dft", "energy_above_hull_meV_per_atom": 0, "magnetic_order": "none"}, "notes_on_the_results": {"notes": ["The bands are r²SCAN's, corrected by a fit to HSE06's own levels at 40 k-points. Near the edges the fit misses a point that is left out of it by about 4 meV, on average.", "The bands have a gap of 1.37 eV, against a gap of 0.99 eV in r²SCAN with spin–orbit coupling.", "The sums count the calculated bands' states within 1.2 eV of the band edges, with BoltzTraP2's limit on the Fermi function's argument (fd._FD_XMAX) set to 60. For the second set, our script finds the mean squared velocity at each energy in bins of 0.005 meV, on up to eight randomly shifted k-meshes.", "BoltzTraP2 interpolated the bands from 301 k-points that symmetry leaves distinct, and misses further points near the edges by about 1 meV. The crystal's lattice planes lie up to 13.1 Å apart, so each k-point near a band edge was put on a line of 12 across the zone, at right angles to those planes. As a check, the sums were repeated with lines of half as many, and with a Fourier series that is smoother from one line to the next, each time with other random shifts. That changes the given tables of Seebeck coefficients and conductivities by 5% or less, with a coefficient's size taken as at least 86 μV/K and at most 500. Any that it changes by over 5%, or doesn't give, is null, as is an axis's coefficient wherever its conductivity is. So is any mass or power factor that rests on one, or itself changes by over 10%, or whose best doping isn't settled.", "The undoped values hang on the gap, and the coefficient above all on the assumption that electrons and holes have the same relaxation time. At 600 and 900 K the two sets disagree even in its sign, so the bands alone don't settle it. At 600 and 900 K they hold only for a perfect crystal, since a real one's defects can outnumber so few carriers. At 300 K so few carriers cross the gap that they aren't given.", "The highest power factor is sought among the dopings of 10¹⁷ to 10²¹ per cm³ that give the coefficient the carriers' own sign, and leave the Fermi level within 0.5 eV of the gap. At 300, 600 and 900 K it is still rising at one of those limits. At 300 K its coefficient is under 100 μV/K in size, so the carriers' own conduction of heat would leave a poor thermoelectric.", "The remaining notes are on the crystal's structure and ground state.", "At its size, the gap in r²SCAN+rVV10 is typically 20 to 40% too narrow, by our tests, and can be under half the real one."]}, "run_times": {"this_property": ["r²SCAN single point, 2 runs (6 atoms): 7 s (98 k-points) and 13 s (363 k-points) on 4 vCPUs (Intel Xeon).", "r²SCAN single point with band energies, 2 runs (6 atoms, 98 k-points): 4 s (bands at 70 k-points) and 11 s (bands at 18 k-points) on 4 vCPUs.", "r²SCAN+SOC single point with band energies, 3 runs (6 atoms, 98 k-points): from 32 s (bands at 10 k-points) to 81 s (bands at 32 k-points) on 4 vCPUs, summing to 2.5 min.", "r²SCAN+SOC single point with band energies, 3 runs (6 atoms, 98 k-points): from 41 s (bands at 106 k-points) to 1.9 min (bands at 98 k-points) on 16 vCPUs, summing to 3.7 min.", "Gaussian-process model of a hybrid's correction to the bands, 3 runs: 1 to 2 s each on 4 vCPUs (AMD EPYC), summing to 4 s.", "HSE06+SOC single point with band energies, 2 runs (6 atoms, 50 k-points, light settings): 5.3 min (bands at 18 k-points) and 5.5 min (bands at 12 k-points) on 16 vCPUs (AMD EPYC).", "BoltzTraP2, band interpolation and Boltzmann transport, 3 runs (6 atoms, 7 bands): from 13 s to 18 s (both of those: 301 irreducible k-points) on 4 vCPUs (AMD EPYC), summing to 46 s.", "Together these used 4.2 vCPU-hours."]}}